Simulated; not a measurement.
{"step": "CH3C(CH3)NH* → CH3C(CH3)N* + H*", "face": "Mo(321)", "about": "Part of a network of reactions for the thermal atomic layer deposition of Mo on itself. The slab was cut from the crystal at rev-vdW-DF2's lattice (a = 3.149 Å), and is 8.2 Å thick, with its lowest 45% of atoms held. It has narrow (110) terraces, between close-packed steps. In rev-vdW-DF2's tests of this slab with Cl, CO and an adatom, a finer k-mesh than the energies' moved an energy of adsorption by up to 0.02 eV (0.9%), a wider cell (where the site was the same) by 0.010 eV (0.5%), and more held layers by 0.007 eV (0.4%), where the percentages are of those energies' mean size.", "method": "Plane-wave PAW DFT in our DFT code. rev-vdW-DF2 made the structures and vibrations, from starts that learned potentials proposed, and r²SCAN+rVV10, optB88-vdW and RPBE are single points on those structures. optB88-vdW is close kin to rev-vdW-DF2, so their agreement shows little, and RPBE has no dispersion, so it binds large fragments too weakly. A star marks what is adsorbed. Each fragment is alone in its cell on a clean face, where a film that grows is crowded and rough. Energies are electronic, with no zero-point energy unless they say so. The slab is Mo66, with its lowest 30 atoms held, in a cell of 1.11 nm² by 25 Å, with a dipole correction. Its k-mesh is 2×2 shifted for structures and 3×3 for energies, which are extrapolated from a Gaussian smearing of 0.2 eV. Each energy had a search for lower electronic states. rev-vdW-DF2's also tested for a magnet, and the other methods have spin only where it found one. Wavenumbers are with the slab held still, so by the reduced mass the stretch of a bond to one of its atoms is too low, by up to about half where that atom is much the lighter. Reactants and products are each at their lowest found, and apart, from runs that aren't among those timed here. Free molecules and solids were relaxed in rev-vdW-DF2 too, in cells and meshes of their own, and each method has one cutoff for them and the slab. Atoms count as bonded within 1.22 times the sum of their covalent radii plus 0.1 Å, and hollows of different stacking aren't told apart.", "search": "The learned potential PET-MAD began 18 scans and 40 guesses with the bonds half made, and refined the lowest, which it also tried at 24 other places. Another learned potential climbed from 32 copies of the lowest tops. DFT tried 3 of the lowest paths, and a lower one may exist. Moves between sites and conformers are taken to be faster than the step. One calculator jumped between all these structures, which is the likely cause of any warning on its trajectory's energy.", "known_errors": ["Against 15 barriers of small molecules on Ru, Rh, Ir and NiAl, derived from measurements (three are those of functionals that match molecular beams, one of them RPBE), the mean absolute error was 0.41 eV (46% of the mean size) in rev-vdW-DF2, 0.50 (55%) in r²SCAN+rVV10, 0.35 (39%) in optB88-vdW and 0.16 (18%) in RPBE. On average rev-vdW-DF2 put the 7 from the gas 0.56 eV (77%) too low, the 5 splittings on the surface 0.29 eV (31%) too low and the 3 recombinations 0.28 eV (22%) too high. In rev-vdW-DF2, 29 differences between them of over 0.2 eV (0.87 on average) were 58% off, and 86% had the right sign. So rev-vdW-DF2 missed our pass mark (0.2 eV and 25%, with differences under 50% off and 85% right in sign). RPBE met it. Trends between faces are barely tested. No measured case had a halogen, a precursor or a large ligand, or was on Mo or a silicide.", "A random 162 steps were searched again on PET-MAD alone, about three times as hard and from another seed. In rev-vdW-DF2 its top was over 0.1 eV lower (about 14% of a typical barrier) in 24, and that much higher in 11. Only 10 of the lower ones were converged saddles that lead to the products, and those were at most 0.5 eV lower.", "As a test of the program alone, VASP made r²SCAN+rVV10 single points on the same structures for 1099 steps of smaller fragments without spin. Its barriers differed from our DFT code's by a mean 0.004 eV (0.6% of their mean size), and by at most 0.03."], "outcome": "The top is a saddle that was converged on DFT's forces, with a negative curvature along its mode. DFT relaxations from its two sides gave the structures before and after it. Those could stop at 0.05 eV/Å, so either may be a shelf and no true minimum.", "top_above_the_reactants_eV": {"rev-vdW-DF2": 0.82, "r²SCAN+rVV10": 0.88, "optB88-vdW": 0.91, "RPBE": 1.1, "range": "0.28 eV, 30% of their mean size (0.09 eV without RPBE)"}, "top_above_the_free_molecule_eV": {"rev-vdW-DF2": -1.55, "r²SCAN+rVV10": -1.72, "optB88-vdW": -1.46, "RPBE": -0.32, "range": "1.40 eV, 111% of their mean size (0.26 eV without RPBE)", "signs": "agree"}, "reaction_energy_eV": {"rev-vdW-DF2": -0.74, "r²SCAN+rVV10": -0.8, "optB88-vdW": -0.72, "RPBE": -0.47, "range": "0.33 eV, 48% of their mean size (0.08 eV without RPBE)", "signs": "agree"}, "rates": {"about": "By transition-state theory, at kT/h over the highest in free energy of the top and the two sides, with no tunnelling, diffusion or count of equivalent paths. Where two fragments meet, a constant is per site, and is to be multiplied by both coverages. The adsorbate's atoms vibrate harmonically on a rigid slab, with imaginary modes and those under 50 cm⁻¹ raised to that, which understates the entropy of what is loosely bound.", "°C": [200, 300, 400], "forward": {"rev-vdW-DF2_zero_point_change_to_the_top_eV": -0.2, "rev-vdW-DF2_prefactor_over_the_top_at_300_°C_per_s": "7.0e+12", "log10_rate_constant_per_s": {"rev-vdW-DF2": [6.1, 7.4, 8.2], "r²SCAN+rVV10": [5.5, 6.8, 7.8], "optB88-vdW": [5.2, 6.6, 7.6], "RPBE": [3.2, 4.9, 6.2], "range": [2.9, 2.5, 2.0], "range_without_RPBE": [0.9, 0.8, 0.6]}}, "backward": {"rev-vdW-DF2_zero_point_change_to_the_top_eV": -0.04, "rev-vdW-DF2_prefactor_over_the_top_at_300_°C_per_s": "1.4e+13", "log10_rate_constant_per_s": {"rev-vdW-DF2": [-3.1, -0.2, 1.8], "r²SCAN+rVV10": [-4.4, -1.3, 0.9], "optB88-vdW": [-3.9, -0.8, 1.3], "RPBE": [-3.2, -0.3, 1.8], "range": [1.3, 1.1, 0.9], "range_without_RPBE": [1.3, 1.1, 0.9]}}, "from_the_gas": {"about": "Of an ideal gas that is trapped at every collision, and then either leaves or takes this step, on 15 sites a nm².", "collisions_per_site_and_s_at_10_Pa": [11000.0, 9700.0, 9000.0], "log10_chance_per_collision": {"rev-vdW-DF2": [0.0, 0.0, 0.0], "r²SCAN+rVV10": [0.0, 0.0, 0.0], "optB88-vdW": [0.0, 0.0, 0.0], "RPBE": [-0.3, -0.9, -1.3], "range": [0.3, 0.9, 1.3], "range_without_RPBE": [0.0, 0.0, 0.0]}}}, "in_rev-vdW-DF2": {"apart": {"CH3C(CH3)NH*": "C to 1 Mo; N to 2 Mo", "CH3C(CH3)N*": "C to 1 Mo; N to 3 Mo", "H*": "H to 2 Mo"}, "along_the_path": {"before": {"eV_against_the_top_on_the_structures_mesh": -0.82, "parting_N10–H11_Å": 1.03, "bonded": "C to 1 Mo; N to 2 Mo"}, "top": {"eV_against_the_top_on_the_structures_mesh": 0.0, "parting_N10–H11_Å": 1.37, "bonded": "C to 1 Mo; N to 3 Mo; H to 1 Mo"}, "after": {"eV_against_the_top_on_the_structures_mesh": -0.92, "parting_N10–H11_Å": 2.33, "bonded": "C to 1 Mo; N to 3 Mo; H to 3 Mo"}}, "at_the_top": {"bonds_to_the_slab_Å": {"C5–Mo(s)": [2.23], "N10–Mo(s)": [2.1, 2.14, 2.3], "H11–Mo(s)": [1.93]}, "own_bonds_Å": {"C1–C5": 1.52, "C5–C6": 1.51, "C5–N10": 1.42}, "bader_charge_e": -0.95, "bader_charges_e": {"C1": 0.01, "C5": 0.17, "C6": 0.01, "N10": -1.17}, "work_function_eV": {"clean": 4.45, "with_it": 4.12}, "d_band_centre_of_the_bonded_atoms_when_clean_eV": -0.18, "largest_move_of_a_slab_atom_Å": 0.2, "wavenumbers_cm-1": "1269i 76 91 123 185 218 236 257 343 411 486 547 665 779 917 950 967 1032 1162 1211 1334 1349 1400 1408 1411 1424 1425 2866 2876 2916 2937 2996 3010", "structure_Å": "C1 0.00 0.00 2.98; H2 -0.79 0.36 3.65; H3 -0.30 -0.99 2.60; H4 0.92 -0.14 3.58; C5 0.25 1.00 1.86; C6 0.51 2.40 2.33; H7 1.44 2.44 2.94; H8 -0.32 2.76 2.96; H9 0.61 3.11 1.49; N10 1.05 0.47 0.81; H11 1.95 1.42 0.40; Mo(s) -0.96 0.41 0.08; Mo(s) 1.24 1.19 -1.37; Mo(s) 1.30 -1.45 0.02"}}, "notes": ["No barrier was sought between the gas and its adsorbed state."], "run_times": ["a search for a fragment's poses with the learned potential PET-MAD (77 atoms): 303 s on 16 vCPUs (AMD EPYC).", "a search for a step's saddles with the learned potential PET-MAD (77 atoms): 1,050 s on 16 vCPUs (AMD EPYC).", "rev-vdW-DF2 search for a saddle and its ends in our DFT code, with the learned potential PET-MAD choosing the steps (77 atoms): 820 s on 16 vCPUs (AMD EPYC).", "rev-vdW-DF2 relaxation of a slab in our DFT code (66 atoms): 29 s on 16 vCPUs (AMD EPYC).", "rev-vdW-DF2 single point on a slab in our DFT code, with a search for lower electronic states, 3 runs (66 to 77 atoms): 16 to 345 s each on 16 vCPUs (AMD EPYC).", "r²SCAN+rVV10 single point on a slab in our DFT code, with a search for lower electronic states, 2 runs (66 to 77 atoms): 117 to 245 s each on 16 vCPUs (AMD EPYC).", "optB88-vdW single point on a slab in our DFT code, with a search for lower electronic states, 2 runs (66 to 77 atoms): 36 to 71 s each on 16 vCPUs (AMD EPYC).", "RPBE single point on a slab in our DFT code, with a search for lower electronic states, 2 runs (66 to 77 atoms): 34 to 55 s each on 16 vCPUs (AMD EPYC).", "searches for saddles and their ends with a learned potential, and not DFT (77 atoms): 27 s on one shared H100.", "rev-vdW-DF2 force constants of an adsorbate by finite differences in our DFT code, 2 runs (77 atoms): 673 to 1,489 s each on 16 vCPUs (AMD EPYC, Intel Xeon)."]}